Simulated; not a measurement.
{"material": "amorphous Ta₆₇Hf₁₈Si₁₅ oxide", "family": "amorphous high-κ oxides", "design": {"base": "Ta", "second": "Si", "second_percent": 15, "third": "Hf", "third_percent": 18, "fourth": null, "fourth_percent": 0, "nitrogen": 0}, "nominal_atomic_percent": {"Hf": 5.4, "O": 70.01, "Si": 4.5, "Ta": 20.09}, "method": "One cell of this glass, which learned potentials quenched from the melt and DFT then relaxed. One cell's values scatter about the glass's. Springs kept the hot anions from pairing. So fast a quench leaves more disorder than a real glass has, and the composition may really crystallise or unmix. VASP then calculated the cells in r²SCAN+rVV10 at one k-point, without spin. A cell counts as relaxed if no force is over 0.15 eV/Å. A learned potential proposes how the ions follow a strain or a field, and directions in which it slides are pinned. That can leave one cell's modulus a fifth too high. The moduli are Voigt's averages, an upper bound. Neighbours are counted within 1.32 times the cation's usual distance to its three nearest anions, and their means are over the cations. The mean bond length averages each kind of bond's median. The formation energy is from the elements' crystals and molecules, whose runs had their own cutoff and k-meshes, with no correction. The electrons' responses are plain r²SCAN's. The spectrum is of independent electrons on a finer mesh, with the empty bands raised by HSE06's shift. Tauc's line is fitted where α is 30,000 to 200,000 per cm, and no gap is given where it ends well below the cells' lowest transitions. The index is at 633 nm, from ε∞ in a finite field, with that spectrum's dispersion.", "check_against_measurements": {"summary": "Against measurements on dense films and bulk glasses of oxides and oxynitrides, this method's mean error, and its root-mean-square error in a change, were: density 1% low and 5% (45 cases); Young's modulus 18% low and 21% (29 cases); index 1% high and 3% (34 cases); dielectric constant κ 3% low and 37% (76 cases); Tauc gap 13% low and 23% (31 cases, and 1 with no value). Over amorphous materials of all sorts, they were 1% high and 2% for 50 bond lengths, and 1% high and 13% for 53 coordination numbers. No formation energy or thermal conductivity was compared.", "properties": {"density": {"bar": "met", "least_change_taken_as_resolved": "12%"}, "Young's modulus": {"bar": "missed, with an error in a change of 21% (23% among films), against a bar of 11% and 64% for predicting no change", "least_change_taken_as_resolved": "26%"}, "refractive index": {"bar": "missed, with an error in a change of 4.1% among films, against a bar of 3.5% and 19% for predicting no change", "least_change_taken_as_resolved": "7%"}, "dielectric constant κ": {"bar": "missed, with an error in a change of 37% (45% among films), against a bar of 15% and 90% for predicting no change", "least_change_taken_as_resolved": "57%"}, "Tauc gap": {"bar": "missed, with an error in a change of 23%, against a bar of 9% and 39% for predicting no change", "least_change_taken_as_resolved": "26%"}, "mean bond length": {"bar": "missed, with an error in a change of 2.7% among films, against a bar of 2% and 22% for predicting no change", "least_change_taken_as_resolved": "4%"}, "mean coordination number": {"bar": "missed, with an error in a change of 13% (15% among films), against a bar of 10% and 69% for predicting no change", "least_change_taken_as_resolved": "17%"}}}, "atoms_in_the_cell": {"Hf": 6, "O": 70, "Si": 4, "Ta": 20}, "density_g_per_cm3": 6.993, "mean_coordination": 5.4, "mean_bond_length_angstrom": 1.945, "formation_energy_ev_per_atom": -3.134, "static_dielectric_constant": 16.728, "refractive_index": 2.002, "tauc_gap_ev": 4.816, "electronic_dielectric_constant": 3.862, "hse06_gap_between_levels_at_gamma_ev": 4.851, "failures": ["It gave no elastic constants. They came out unstable, which this method's noise can cause."], "structure_from_the_learned_potential": {"cubic_cell_side_angstrom": 11.247, "positions_angstrom": {"Hf": [[1.932, 4.777, 0.254], [10.327, 8.834, 8.085], [6.857, 1.023, 1.81], [4.527, 2.939, 10.999], [7.732, 2.315, 8.859], [2.458, 7.509, 5.605]], "O": [[10.766, 7.418, 9.807], [3.313, 0.217, 3.718], [10.9, 2.838, 5.082], [1.899, 5.635, 4.649], [9.503, 4.356, 2.921], [5.219, 9.916, 9.54], [4.529, 0.882, 5.871], [4.588, 6.844, 9.215], [9.121, 9.354, 9.594], [5.672, 7.493, 3.4], [0.966, 6.696, 0.848], [9.87, 1.697, 2.69], [9.16, 8.148, 0.939], [4.639, 1.265, 10.013], [2.042, 6.126, 9.907], [11.099, 7.469, 3.198], [11.045, 7.258, 6.908], [2.967, 2.797, 4.05], [3.348, 4.122, 9.872], [10.529, 10.196, 2.645], [2.935, 11.151, 7.566], [1.14, 1.944, 2.656], [0.817, 9.369, 0.423], [8.503, 0.03, 1.362], [8.531, 7.074, 3.513], [0.525, 3.652, 10.642], [8.42, 5.67, 10.994], [10.926, 10.825, 7.449], [6.559, 1.078, 3.79], [4.372, 7.283, 5.701], [5.019, 7.567, 0.904], [8.82, 7.116, 8.317], [2.442, 6.857, 7.485], [9.483, 2.103, 7.618], [7.1, 0.61, 9.467], [6.882, 7.903, 10.331], [6.735, 6.181, 5.444], [5.977, 11.065, 0.508], [9.263, 2.86, 10.07], [2.524, 7.785, 3.503], [4.846, 1.923, 1.67], [9.441, 5.517, 5.457], [2.822, 3.055, 0.921], [11.074, 0.532, 0.671], [0.833, 4.557, 2.36], [6.531, 3.419, 10.189], [7.1, 0.298, 6.32], [9.074, 9.142, 6.495], [5.212, 5.1, 7.699], [7.453, 3.732, 4.922], [6.447, 8.88, 5.541], [8.266, 9.63, 3.653], [3.03, 8.559, 10.522], [8.119, 4.666, 7.704], [5.092, 3.483, 5.561], [2.46, 0.111, 1.326], [9.462, 0.325, 5.28], [1.005, 9.24, 8.87], [0.691, 1.755, 8.294], [7.628, 2.805, 1.301], [6.621, 2.632, 7.226], [1.721, 0.215, 10.24], [2.285, 9.478, 5.635], [5.326, 4.777, 0.637], [10.915, 4.601, 8.078], [2.9, 4.345, 6.885], [4.465, 5.22, 3.781], [3.115, 5.814, 1.703], [6.929, 5.321, 2.324], [1.221, 0.889, 5.703]], "Si": [[1.187, 10.936, 0.437], [5.809, 7.501, 5.006], [5.732, 0.064, 10.176], [9.995, 0.283, 1.867]], "Ta": [[10.862, 3.082, 9.164], [8.248, 5.232, 3.93], [6.108, 1.706, 5.502], [1.233, 7.861, 10.536], [6.592, 4.567, 6.622], [1.368, 11.107, 8.469], [3.022, 1.58, 2.372], [7.952, 10.073, 5.44], [2.817, 11.243, 5.526], [4.898, 8.223, 10.368], [9.802, 5.897, 7.237], [11.029, 3.092, 3.225], [3.38, 5.522, 8.398], [1.44, 6.488, 2.801], [8.69, 7.675, 10.339], [9.549, 8.492, 2.712], [5.018, 6.148, 2.177], [7.251, 4.433, 0.497], [3.391, 4.263, 5.011], [10.595, 1.272, 6.291]]}}, "structure_relaxed_by_dft": {"cubic_cell_side_angstrom": 11.204, "positions_angstrom": {"Hf": [[1.891, 4.747, 0.273], [10.275, 8.811, 8.0], [6.804, 0.936, 1.808], [4.525, 2.947, 10.986], [7.702, 2.307, 8.836], [2.384, 7.465, 5.629]], "O": [[10.711, 7.344, 9.709], [3.353, 0.171, 3.675], [10.873, 2.842, 5.068], [1.865, 5.618, 4.639], [9.445, 4.337, 2.893], [5.171, 9.889, 9.424], [4.541, 0.959, 5.786], [4.563, 6.8, 9.242], [9.131, 9.338, 9.544], [5.639, 7.458, 3.402], [0.932, 6.689, 0.837], [9.815, 1.694, 2.692], [9.133, 8.127, 0.931], [4.64, 1.278, 9.986], [1.989, 6.08, 9.87], [11.084, 7.479, 3.211], [11.029, 7.228, 6.823], [2.952, 2.76, 4.061], [3.326, 4.105, 9.866], [10.508, 10.187, 2.651], [3.014, 11.103, 7.527], [1.13, 1.916, 2.649], [0.769, 9.348, 0.39], [8.474, 0.004, 1.319], [8.531, 7.041, 3.519], [0.533, 3.562, 10.628], [8.426, 5.654, 10.951], [10.897, 10.763, 7.373], [6.623, 0.944, 3.809], [4.314, 7.199, 5.693], [5.042, 7.573, 0.913], [8.761, 7.111, 8.235], [2.442, 6.898, 7.525], [9.449, 2.085, 7.615], [7.097, 0.594, 9.459], [6.875, 7.898, 10.261], [6.702, 6.151, 5.417], [5.924, 10.927, 0.491], [9.199, 2.894, 10.068], [2.555, 7.757, 3.516], [4.851, 1.892, 1.667], [9.375, 5.448, 5.464], [2.827, 3.059, 0.964], [11.024, 0.568, 0.648], [0.841, 4.546, 2.336], [6.507, 3.423, 10.146], [7.08, 0.352, 6.361], [9.01, 9.139, 6.421], [5.176, 5.107, 7.7], [7.395, 3.654, 4.912], [6.369, 8.875, 5.534], [8.205, 9.604, 3.612], [3.014, 8.515, 10.516], [8.106, 4.628, 7.719], [5.059, 3.519, 5.585], [2.45, 0.103, 1.293], [9.419, 0.351, 5.248], [1.005, 9.193, 8.811], [0.692, 1.74, 8.208], [7.563, 2.728, 1.314], [6.561, 2.651, 7.238], [1.7, 0.216, 10.152], [2.279, 9.439, 5.623], [5.34, 4.751, 0.645], [10.903, 4.586, 8.094], [2.843, 4.359, 6.885], [4.414, 5.174, 3.73], [3.099, 5.832, 1.653], [6.915, 5.298, 2.317], [1.246, 0.87, 5.674]], "Si": [[1.17, 10.909, 0.4], [5.751, 7.475, 5.01], [5.704, 0.048, 10.119], [9.953, 0.294, 1.848]], "Ta": [[10.808, 3.041, 9.14], [8.192, 5.214, 3.917], [6.154, 1.763, 5.459], [1.218, 7.842, 10.466], [6.56, 4.569, 6.636], [1.403, 11.057, 8.373], [3.009, 1.556, 2.368], [7.871, 10.092, 5.396], [2.858, 11.199, 5.495], [4.901, 8.222, 10.333], [9.775, 5.867, 7.23], [10.983, 3.088, 3.203], [3.34, 5.505, 8.404], [1.46, 6.493, 2.777], [8.686, 7.649, 10.295], [9.525, 8.486, 2.706], [5.0, 6.132, 2.156], [7.278, 4.381, 0.497], [3.364, 4.25, 5.01], [10.575, 1.277, 6.267]]}}, "run_times": ["melt and quench on the learned potential PET-MAD-S 1.6 (with VASP's single points, to correct its pressure), 6 runs (97 to 100 atoms): 6,033 to 11,627 s each on 4 vCPUs (AMD EPYC).", "r²SCAN+rVV10 relaxation in VASP, 6 runs (97 to 100 atoms): 352 to 1,054 s each on 16 vCPUs (AMD EPYC, Intel Xeon).", "r²SCAN response to a field in VASP, 4 runs (100 atoms): 1,323 to 2,831 s each on 16 vCPUs (AMD EPYC, Intel Xeon).", "r²SCAN response to a field in VASP (again, by damped steps, as the Born charges had missed their sum rule) (100 atoms): 3,923 s on 16 vCPUs (AMD EPYC).", "r²SCAN+rVV10 force constants in VASP, 4 runs (100 atoms): 520 to 1,128 s each on 16 vCPUs (AMD EPYC, Intel Xeon).", "r²SCAN+rVV10 elastic constants in VASP, 5 runs (97 to 100 atoms): 737 to 1,264 s each on 16 vCPUs (AMD EPYC, Intel Xeon).", "HSE06 levels in VASP, 4 runs (100 atoms): 171 to 410 s each on 16 vCPUs (AMD EPYC, Intel Xeon).", "r²SCAN optical spectrum in VASP, 4 runs (100 atoms): 590 to 968 s each on 16 vCPUs (AMD EPYC, Intel Xeon).", "r²SCAN+rVV10 elastic constants in VASP, with no result: 793 s on 16 vCPUs (AMD EPYC)."]}